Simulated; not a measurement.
{"formula": "C6H8Cl2N2Pt", "space_group": "P2/c", "property": "effective masses", "method": {"name": "r²SCAN+rVV10 without spin–orbit coupling or phonons, as the bare bands' conductivity masses, averaged over each edge's carriers at 300 K", "program": "The DFT code and BoltzTraP2 26.3.1", "known_error": "We have no test on crystals of molecules or on the edges of a gap that may lie between d levels, whose masses depend strongly on the functional, and whose real carriers often hop as small polarons."}, "notes": ["A carrier's mass is the harmonic mean over directions.", "The distance to the next band is the least at one k-point, among the states within 0.1 eV of the edge.", "Spin–orbit coupling on its heavy atoms can change the masses markedly.", "Values are capped at 50 mₑ. A heavier mass is only rough, and the interpolation's noise can make it far too light.", "Coordinates of k are in the reciprocal axes of the conventional cell."], "caution": "The crystal's structure or ground state is in some doubt; see the notes after the results.", "values": {"electron_mass_mₑ": 1.8, "electron_masses_by_direction_mₑ": {"at 4° from the normal to the bc plane": 0.76, "along b": 4.8, "at 4° from c": 6.5}, "electron_density_of_states_mass_mₑ": 2.4, "effective_density_of_conduction_states_at_300_K_per_cm3": 9.4e+19, "conduction_bottom_at": "zone-boundary point k = (0.5, 0, 0)", "distance_to_the_next_conduction_band_eV": 0.34, "hole_mass_mₑ": 0.69, "hole_masses_by_direction_mₑ": {"along c": 0.23, "normal to the bc plane": 18, "along b": "over 50"}, "hole_density_of_states_mass_mₑ": 3.4, "effective_density_of_valence_states_at_300_K_per_cm3": 1.6e+20, "valence_top_at": "Γ", "distance_to_the_next_valence_band_eV": 1.21}, "structure": {"cell": {"a": 6.931, "b": 10.391, "c": 6.559, "beta": 115.76}, "sites": [["N", "4g", 0.2156, 0.1395, 0.3195], ["H", "4g", 0.1942, 0.415, 0.8155], ["H", "4g", 0.2841, 0.1328, 0.209], ["H", "4g", 0.3357, 0.1323, 0.4804], ["H", "4g", 0.3948, 0.3768, 0.3852], ["Pt", "2e", 0, 0.9944, 0.25], ["C", "4g", 0.1097, 0.2637, 0.2875], ["C", "4g", 0.1107, 0.4939, 0.2881], ["C", "4g", 0.2222, 0.3787, 0.3263], ["Cl", "4g", 0.2706, 0.1591, 0.8481]], "relaxed_in": "r²SCAN+rVV10", "starting_structure": "a measured one from the Crystallography Open Database"}, "ground_state": {"method": "r²SCAN+rVV10", "program": "dft", "energy_above_hull_meV_per_atom": 213, "magnetic_order": "none"}, "notes_on_the_results": {"notes": ["Holes, whose edge lies at Γ: 0.23 mₑ along c, 17.5 normal to the bc plane and 2500 along b, with a harmonic mean of 0.69. Their density-of-states mass, with all bands and valleys, is 3.37 mₑ. At the edge's own wavevector, the next band lies 1.37 eV lower. Among the states within 0.1 eV of the edge, that vertical distance falls to about 1.21 eV.", "The remaining notes are on the crystal's structure and ground state.", "In our tests on crystals of molecules, so narrow a gap in r²SCAN+rVV10 was typically 25 to 40% narrower than HSE06's."]}, "run_times": {"this_property": ["r²SCAN+rVV10 single point with band energies, 6 runs (38 atoms, 24 k-points): from 16 s (bands at 48 k-points) to 62 s (bands at 259 k-points) on 16 vCPUs (Intel Xeon), summing to 4.0 min.", "BoltzTraP2, band interpolation and Boltzmann transport (38 atoms, 3 bands, 815 irreducible k-points): 19 s on 4 vCPUs (AMD EPYC).", "Together these used 65 vCPU-minutes."]}}